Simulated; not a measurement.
{"formula": "BaMg6Cd2", "space_group": "P4/mmm", "property": "relaxed structure and formation energy", "method": {"name": "r²SCAN", "program": "dft", "known_error": "On alloys and other crystals with few anions or none in our tests, it missed measured formation enthalpies by 0.05 eV per atom and volumes by 1.5% on average. Its competing phases and elements may have used any of our builds. Put on one zero, their energies agreed within 0.13 meV per atom in nine of ten, but about one magnetic run in fifty ended in another state."}, "notes": ["The hull is built from a list of measured and predicted phases of these elements, in the same method. Most of those were relaxed by a learned potential and then loosely by DFT, which in a few left the potential's cell as it was.", "The states at the Fermi level are averaged over about 0.1 eV.", "A label such as Mg1 counts that element's sites, in the structure's order.", "The formation energy is relative to bcc Ba, hcp Mg and hcp Cd.", "Our list of phases has no other structure of this formula, so none was compared."], "values": {"formation_energy_eV_per_atom": -0.14, "energy_above_hull_meV_per_atom": 28, "cohesive_energy_eV_per_atom": 1.74, "band_gap_eV": 0.0, "states_at_fermi_level_per_eV_per_atom": 0.43, "unenhanced_sommerfeld_coefficient_mJ_per_K2_per_mol_of_atoms": 1.01, "density_g_per_cm3": 3.57, "volume_Å3_per_atom": 26.26, "magnetic_order": "none", "dimensions_of_bonding": 3, "is_polar": false, "nearest_neighbours_Å": {"Cd–Cd": 2.89, "Mg–Cd": 2.92, "Mg–Mg": 3.11, "Ba–Cd": 3.72}, "neighbours": {"Ba": "8 Cd at 3.72 Å and 8 Mg at 3.92 Å", "Mg1": "12 Mg (8 at 3.11 and 4 at 3.43 Å) [cuboctahedron]", "Mg2": "12 Mg (8 at 3.11 and 4 at 3.43 Å)", "Mg3": "2 Cd at 2.92 Å, 8 Mg (4 at 3.11 and 4 at 3.43 Å) and 2 Ba at 3.92 Å", "Cd": "1 Cd at 2.89 Å, 4 Mg at 2.92 Å and 4 Ba at 3.72 Å [1 more Mg at 3.59 Å]"}, "lowest_mixture_of_other_formulas": [{"formula": "BaMg9Cd2", "space_group": "I4_1/amd", "share_of_atoms": 0.889, "formation_energy_eV_per_atom": -0.142, "structure_is_from": "Alexandria"}, {"formula": "BaCd2", "space_group": "Imma", "share_of_atoms": 0.111, "formation_energy_eV_per_atom": -0.377, "structure_is_from": "the Materials Project"}], "energy_above_that_mixture_meV_per_atom": 28}, "structure": {"cell": {"a": 4.845, "c": 10.066}, "sites": [["Ba", "1a", 0, 0, 0], ["Mg", "1b", 0, 0, 0.5], ["Mg", "1d", 0.5, 0.5, 0.5], ["Mg", "4i", 0, 0.5, 0.3055], ["Cd", "2h", 0.5, 0.5, 0.1434]], "relaxed_in": "r²SCAN", "before_relaxation": {"source": "a calculated one from the Alexandria database", "space_group": "P4/mmm", "cell": {"a": 4.774, "c": 10.542}, "sites": [["Ba", "1a", 0, 0, 0], ["Mg", "1b", 0, 0, 0.5], ["Mg", "1d", 0.5, 0.5, 0.5], ["Mg", "4i", 0, 0.5, 0.3048], ["Cd", "2h", 0.5, 0.5, 0.1405]]}}, "notes_on_the_results": {"notes": ["DFT reaches this structure both by itself and after a learned potential has taken the relaxation's first steps. No distortion of lower symmetry was looked for, except any that an order of spins or orbitals brings, so the crystal may be unstable against one.", "The relaxed crystal is itself among the listed phases, one from Alexandria.", "No moments survive from a start with parallel spins."]}, "run_times": {"relaxation_and_ground_state": ["The learned potential PET-MAD, first guess at the structure, which DFT may not use (9 atoms): 10 s on 4 vCPUs (AMD EPYC).", "r²SCAN single point, 5 runs (9 atoms): from 7 s (150 k-points, light settings) to 24 s (75 k-points, spin-polarised) on 4 vCPUs (Intel Xeon), summing to 81 s.", "r²SCAN relaxation, 2 runs (9 atoms): 8 s (192 k-points, 4 steps) and 11 s (384 k-points, 6 steps) on 16 vCPUs (Intel Xeon).", "r²SCAN relaxation (9 atoms, 64 k-points, 6 steps): 13 s on 4 vCPUs (Intel Xeon).", "r²SCAN single point with band energies (9 atoms, 192 k-points, bands at 121 k-points): 20 s on 16 vCPUs (Intel Xeon).", "Together these used 17 vCPU-minutes."]}}